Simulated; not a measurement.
{"material": "amorphous Tm₀.₇Al₀.₃O₁.₂₉N₀.₁₄ on GaN", "family": "amorphous insulators on GaN and silicon carbide", "design": {"channel": "GaN", "host": "Tm", "guest": "Al", "share": 0.3, "nitrogen": 0.1}, "what": "band alignment of amorphous Tm₀.₇Al₀.₃O₁.₂₉N₀.₁₄ on GaN(0001)", "method": "The line-up is the mean of 10 stacks in r²SCAN, and the insulator's edges are the median of 6 vibrating cells in dielectric-dependent PBE0. All were quenched with the learned potential PET-MAD. The channel's edges are HSE06's, with spin–orbit coupling. The code is our DFT code, but for the channel's lattice and spin–orbit shift and the permittivity, which are VASP's. The interfaces are abrupt, with no interlayer. A stack has a gap if r²SCAN gives it over 0.3 eV at its one k-point. The others are averaged in, and the barriers are unsound if they are the majority. The optical permittivity is from r²SCAN in VASP.", "check_against_measurements": {"summary": "Barriers for holes were compared with 18 photoemission values from three groups, mostly of simple oxides on GaN. A change of insulator within one group's values was 0.63 eV off, against 1.03 eV for predicting no change, but among the metal oxides alone it was hardly better than predicting no change. Barriers for electrons failed the same check (1.6 eV off, no better than no change), and oxynitrides, the interface's own dipole and the other properties are unchecked.", "properties": {"barrier for holes": {"bar": "missed, with an error in a change of 0.63 eV, where 0.5 was allowed and predicting no change gives 1.03", "least_change_taken_as_resolved": "0.65 eV"}}, "failed": {"barrier for electrons": "an error in a change of 1.63 eV, against a bar of 0.50 and 1.60 for predicting no change"}}, "known_limit": "Against 12 measured cases on GaN and SiC, ten of this method's conduction edges were within about 0.8 eV, as often high as low. MgO's was about 3 eV too low, and that of an oxide of Al and Ti 1.5 eV too high. So a change in the barrier for electrons between insulators was no better than predicting none. Where our DFT code holds a lanthanide's 4f shell in the core, it uses pslibrary's PAW files with an added f projector. That projector was set by agreement with VASP, so a repeat in VASP isn't wholly independent.", "caveats": ["The learned potential treated Tm as Lu. DFT has Tm with its 4f shell in the core, so the edges leave out any 4f levels.", "By our own rule, a cell is partly crystallised if its cations' strongest Bragg peak is over half a perfect crystal's. Glassy ones have 0.15 to 0.4 of it, and some lie between.", "The hybrid's gaps of these glasses can miss those of real films by about 2 eV either way. Silica's is 9.9 eV against a measured 8.9 (Afanas'ev and Stesmans, 2000), and MgO's barriers on GaN are 2.3 eV for holes and 0.1 for electrons, against a measured 1.2 and 2.8 (Supardan and colleagues, 2019)."], "percent_of_stacks_with_a_gap": 100.0, "channel_gap_ev": 3.154, "values": {"electron_barrier_ev": 1.482, "hole_barrier_ev": 0.452, "insulator_gap_ev": 5.088, "density_g_cm3": 7.648, "optical_permittivity": 3.721}, "standard_errors_of_sampling": {"electron_barrier_ev": 0.088, "hole_barrier_ev": 0.097, "insulator_gap_ev": 0.104, "density_g_cm3": 0.064, "optical_permittivity": 0.026}, "partly_crystallised_but_counted_with_the_rest": {"stacks": "0 of 10", "cells_of_the_glass": "0 of 6"}, "definitions": "The barrier for holes is the channel's valence edge less the insulator's, and that for electrons is the insulator's conduction edge less the channel's. By our own rule, the glass's valence edge passes over one filled level for every 20 anions, which in oxides usually puts it 0.2 to 0.7 eV under the highest, and with nitrogen can put it further. Its conduction edge passes over up to as many empty levels that are spread over fewer than ten atoms.", "run_times": ["r²SCAN and HSE06 on the channel's crystal in our DFT code (4 atoms): 11 s on 16 vCPUs (Intel Xeon).", "melt, quench and vibrations of the glass with PET-MAD, 6 runs (107 atoms): 1,697 to 2,006 s each on 4 vCPUs (AMD EPYC).", "r²SCAN relaxation of the glass in our DFT code, 6 runs (107 atoms): 151 to 962 s each on 16 vCPUs (AMD EPYC, Intel Xeon).", "levels of the glass in our DFT code, once with HSE06 and twice with dielectric-dependent PBE0, 6 runs (107 atoms): 214 to 385 s each on 16 vCPUs (AMD EPYC).", "melt and quench of the insulator on the channel with PET-MAD, 10 runs (288 atoms): 825 to 2,840 s each on 16 vCPUs (AMD EPYC, Intel Xeon).", "r²SCAN relaxation of the stack in our DFT code, 10 runs (378 atoms): 427 to 749 s each on 16 vCPUs (AMD EPYC, Intel Xeon)."]}